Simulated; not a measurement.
{"formula": "Ba2YAlSe5", "space_group": "P-1", "property": "point defect", "of": {"defect": "La on Ba's site", "site": ["Ba", "2i", 0.1308, 0.4759, 0.2893]}, "method": {"name": "r²SCAN+rVV10 supercell at one k-point, searched from several starting structures in PBEsol, corrected for its size, and set against HSE06's band edges", "program": "VASP 6.6.1, with our DFT code for the band edges and the permittivity, and pydefect 0.10.1 for the correction"}, "notes": ["Charges from +1 to −1 were calculated, in a supercell of 54 atoms whose images lie 10.6 Å apart. There, at one mean-value k-point, away from Γ, VASP relaxed twelve defect structures with PBEsol, and then, with r²SCAN+rVV10, the best at each charge that the defect held. A relaxation stops, often at its first step in the second functional, once it is predicted to gain under 4 meV more in the first or 8 meV in the second, and that gain is counted. One that runs out of steps may have up to 50 meV left. The size correction (after Kumagai and Oba) uses a static permittivity of 11.5 to 12.5 by axis. Of two sites it is on the one that is lowest at a charge of +1, by 0.22 eV in PBEsol. Its other charges were started only there, and on another site its levels may differ.", "The remaining notes are on the crystal's structure and ground state.", "The gap in r²SCAN+rVV10 is typically 20 to 30% too narrow, by our tests."], "caution": "Some of these results are doubtful; see the notes after them.", "values": {"host_band_gap_eV": 2.53, "stable_charges": [1, 0], "transition_levels": [{"charges": "+1/0", "above_valence_band_eV": 2.48, "below_conduction_band_eV": 0.05, "kind": "shallow donor"}], "formation_energy_with_fermi_level_at_valence_band_top_eV": {"+1": -1.68, "0": 0.81}, "formation_energy_with_fermi_level_in_mid_gap_eV": -0.41, "growth_for_these_energies": {"favours_the_defect": "most", "chemical_potentials_from_elements_at_0_K_eV": {"La": -3.05, "Ba": -3.04}, "in_equilibrium_with": ["elemental Al", "solid BaAl₂Se₄ from the Materials Project", "solid BaY₂Se₄ from the Materials Project", "solid La₂Se₃ (structure by analogy)"]}}, "structure": {"cell": {"a": 7.293, "b": 8.683, "c": 9.424, "alpha": 103.57, "beta": 102.9, "gamma": 107.46}, "sites": [["Ba", "2i", 0.1308, 0.4759, 0.2893], ["Ba", "2i", 0.1627, 0.991, 0.2951], ["Y", "2i", 0.4977, 0.2295, 0.998], ["Al", "2i", 0.3044, 0.3717, 0.6899], ["Se", "2i", 0.008, 0.7582, 0.5057], ["Se", "2i", 0.2037, 0.9108, 0.9453], ["Se", "2i", 0.2117, 0.4076, 0.9252], ["Se", "2i", 0.4815, 0.6499, 0.6876], ["Se", "2i", 0.488, 0.1866, 0.6852]], "relaxed_in": "r²SCAN+rVV10", "starting_structure": "a guess, made by putting other elements into another crystal's structure, and relaxing or resizing it with learned potentials"}, "ground_state": {"method": "r²SCAN+rVV10", "program": "our DFT code", "energy_above_hull_meV_per_atom": 0, "magnetic_order": "none"}, "notes_on_the_results": {"notes": ["Aligned by the mean electrostatic potential, HSE06's valence-band top lies 0.30 eV below r²SCAN+rVV10's, and its conduction-band bottom 0.17 eV above r²SCAN+rVV10's, whose gap is 2.06 eV with the supercell's settings. Unless it is said below, a deep level stays put while those edges move, so its depth changes by that edge's shift.", "The level (+1/0) is shallow: no deeper state of its electron was found by a search that began in PBEsol, and a hydrogen-like model with a calculated band mass of 0.53 free-electron masses binds it by roughly 0.05 eV.", "At a charge of +1, it has 8 Se at 3.04 to 3.76 Å and 2 Al at 3.71 to 3.85 Å, where Ba had 8 Se at 3.22 to 3.69 Å and 2 Al at 3.81 to 3.87 Å.", "Where La has a partly filled d or f shell, its levels are less sure, since r²SCAN misplaces such a shell. At a charge of −1 the extra electrons spread widely from each of the search's usual starting structures that settled in PBEsol, whose conduction band lies too low. So four distorted starting structures were relaxed again at a k-point where that band lies 0.07 eV higher. None gave a settled structure with those electrons localised in the gap. A DX centre isn't ruled out.", "With the Fermi level at the valence-band top, the formation energy is 4.34 eV at a charge of −1. By these runs that charge is never stable, and in a larger cell the defect may not keep it.", "With the Fermi level less than 1.68 eV above the valence-band top its energy is below zero, so it would form until it had pushed the Fermi level back.", "Only the nearest neighbours are listed, so longer bonds may be left out. HSE06 often makes so wide a gap too narrow, by a few tenths of an eV or, in the widest, by over 2 eV, so levels may lie further from one edge or both than is given, and one just inside the true gap may be missed. The edges' error also passes into the formation energies of charged states, and of those with a shallow or localised carrier."], "on_the_method": {"known_error": "Twenty donors' levels were 0.15 eV from measured ones on average, but the seven deeper than 0.1 eV were 0.4 off and the worst 1.4; formation energies were 0.5 eV off for Schottky and Frenkel pairs, nearly all in halides, and a like calculation of neutral oxygen vacancies was 0.8 eV off."}}, "run_times": {"this_property": ["Our DFT code, r²SCAN single point (18 atoms, 24 k-points): 19 s on 4 vCPUs (AMD EPYC).", "Our DFT code, r²SCAN single point (18 atoms, 80 k-points): 17 s on 16 vCPUs (AMD EPYC).", "Our DFT code, r²SCAN single point with band energies, 3 runs (18 atoms, 24 k-points): from 10 s (bands at 14 k-points) to 22 s (bands at 93 k-points) on 16 vCPUs (AMD EPYC), summing to 44 s.", "Our DFT code, HSE06 single point with band energies (18 atoms, 24 k-points, bands at 1 k-point): 3.9 min on 32 vCPUs (Intel Xeon).", "Our DFT code, r²SCAN single point with band energies (18 atoms, 36 k-points, bands at 4 k-points): 8 s on 16 vCPUs (AMD EPYC).", "Our DFT code, r²SCAN DFPT Γ-point phonons, permittivity and Born charges with their ground state (18 atoms, 36 k-points, further k-points of its own for the field's response): 94 s on 16 vCPUs (AMD EPYC).", "pydefect, finite-size charge corrections, 17 runs: 1 to 5 s each on 4 vCPUs (AMD EPYC), summing to 46 s.", "Its runs, timed or not, include those on the perfect crystal, and any on an element, but not those behind its hull of competing phases."]}}